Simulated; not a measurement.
{"formula": "PbCrO4", "space_group": "P2_1/c", "property": "the elastic constants, and the bulk, shear and Young's moduli", "method": {"name": "small strains, starting from the crystal as relaxed in r²SCAN+rVV10", "program": "our DFT code", "run_in": "r²SCAN+rVV10", "as_run": ["Our DFT code strained the relaxed crystal, in r²SCAN+rVV10."], "in_general": "The cell is strained slightly along each independent direction, its atoms are relaxed, and the elastic constants are read from the stresses, in the ground state's own method and magnetic order. The moduli are Hill's means for a dense polycrystal at 0 K. They say how a perfect crystal gives at first, and nothing of when it yields or breaks. Our DFT code, VASP or ABINIT gives the forces and stresses, and our own scripts fit the constants to them. Outside our DFT code they also relax the atoms, and they correct VASP's stress for its cutoff."}, "notes": ["Our DFT code strained the relaxed crystal, in r²SCAN+rVV10."], "values": {"bulk_modulus_in_GPa": 58, "shear_modulus_in_GPa": 24, "Young's_modulus_in_GPa": 63}, "structure": {"cell": {"a": 6.76, "b": 7.371, "c": 8.688, "beta": 127.53}, "sites": [["Pb", "4e", 0.1728, 0.1452, 0.2782], ["Cr", "4e", 0.3239, 0.6655, 0.2018], ["O", "4e", 0.1428, 0.6546, 0.6266], ["O", "4e", 0.1999, 0.5074, 0.2521], ["O", "4e", 0.3453, 0.6015, 0.0302], ["O", "4e", 0.3906, 0.2135, 0.1116]], "relaxed_in": "r²SCAN+rVV10", "starting_structure": "a measured one from the Crystallography Open Database"}, "notes_on_the_results": {"notes": ["Elastic constants in GPa (atoms relaxed under strains of about 1%, x along a and y in the plane of a and b): C₁₁ = 127, C₁₂ = 28.3, C₁₃ = 36.8, C₂₂ = 107, C₂₃ = 37.2, C₃₃ = 87.6, C₄₄ = 28.1, C₅₅ = 14.3, C₆₆ = 18.3, C₁₅ = 2.9, C₂₅ = −7.7, C₃₅ = −3.6, C₄₆ = −8.6.", "A polycrystal, by Hill's mean: bulk modulus 57.7 GPa, shear modulus 23.8 GPa, Young's modulus 62.9 GPa, Poisson's ratio 0.32."]}, "run_times": {"this_calculation": ["Our DFT code, r²SCAN+rVV10 relaxation in a fixed cell for the elastic constants, 9 runs (24 atoms, 60 k-points): from 14 s (1 step) to 3.1 min (7 steps) on 16 vCPUs, summing to 16 min."]}}